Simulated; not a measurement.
{"formula": "Y4In5", "space_group": "P6_3/mcm", "property": "orbital make-up of the electronic states", "method": {"name": "r²SCAN, with Löwdin's projections of the states", "program": "our DFT code", "known_error": "In our tests on 61 crystals, our DFT code and VASP agreed within 0.05 eV on a centre and 1 point on a share nine times in ten, but another choice of orbitals often changes a share by 10 to 60% of itself, and typically moves a centre by 0.1 eV, or by 0.3 for an early metal's d and 0.7 for a metal's p."}, "notes": ["Our DFT code projects the states on free atoms' orbitals, made orthogonal by Löwdin's method, and our own script averages over energy, so counts and shares are approximate.", "A shell's centre is the mean energy of the middle 80% of its filled states, over all its element's atoms, and its marks are the means around their 10% and 90% points. Its count includes its share of the bonds, so a formally empty shell has one too.", "Energies are from the Fermi level, and states are counted down to −17 eV. A shell may have gaps between its marks, so its centre is a mean and needn't be a level. Weight in a distant band can pull a mark far out, and the centre too.", "Densities of states are of both spins, and are converged to about 5%, except beside narrow peaks and in dips. Those at the Fermi level are averaged over about 0.1 eV, so beside a steep edge they take in its tail.", "The rest of the states lies in shells that aren't named, such as most elements' outer s, or in no orbital, as between the atoms. Most metals' empty p shells aren't projected on, so their neighbours' counts and shares take in part of that weight.", "The d shell of Y is wide enough to take in part of the neighbours' states, so its weight in the filled states and at the Fermi level can be too high.", "These states are calculated without spin–orbit coupling, which would split In 5p."], "values": {"filled_shells": {"Y 4d": {"electrons_per_atom": 2.1, "centre_eV": -1.83, "lower_mark_eV": -5.4, "upper_mark_eV": -0.3}, "In 5s": {"electrons_per_atom": 1.2, "centre_eV": -5.55, "lower_mark_eV": -7.5, "upper_mark_eV": -2.7}, "In 5p": {"electrons_per_atom": 2.1, "centre_eV": -2.22, "lower_mark_eV": -5.9, "upper_mark_eV": -0.6}}, "states_at_the_fermi_level_per_eV_per_atom": 0.66, "mean_states_per_eV_per_atom_in_ranges_from_the_fermi_level": {"−1.5 to 0 eV": 0.65, "−0.3 to 0 eV": 0.57, "0 to 0.3 eV": 0.64, "0 to 1.5 eV": 0.7}, "shares_at_the_fermi_level_percent": {"Y 4d": 59, "In 5p": 31, "In 5s": 6, "the rest": 4}, "states_at_the_fermi_level_per_eV_per_atom_of_its_element": {"Y 4d": 0.88, "In 5s": 0.066, "In 5p": 0.37}}, "structure": {"cell": {"a": 9.248, "c": 6.464}, "sites": [["Y", "2b", 0, 0, 0], ["Y", "6g", 0.3691, 0, 0.25], ["In", "4d", "1/3", "2/3", 0], ["In", "6g", 0.7004, 0, 0.25]], "relaxed_in": "r²SCAN", "starting_structure": "a calculated one from the Alexandria database"}, "ground_state": {"method": "r²SCAN", "program": "our DFT code", "energy_above_hull_meV_per_atom": 87, "magnetic_order": "none"}, "notes_on_the_results": {"notes": ["Within 1.5 eV of the Fermi level the density of states, per eV and atom and averaged over about 0.1 eV, is highest (0.98) at +0.90 eV. Within 1.5 eV of the Fermi level it is lowest (0.53) at +1.25 eV."]}, "run_times": {"this_property": ["Our DFT code, r²SCAN single point with density of states (18 atoms, 150 k-points, 640-point k-mesh for the density of states): 70 s on 16 vCPUs (Intel Xeon)."]}}